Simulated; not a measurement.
{"formula": "Sc3Ni8Zn", "space_group": "R3m", "property": "Bader charges", "method": {"name": "r²SCAN, with Bader's analysis of the density", "program": "our DFT code", "known_error": "In our tests on over 100 crystals, our DFT code's and VASP's mean charges of an element differed by 0.01 e in the median, and by about 0.3 e at most, in perchlorates, where our DFT code's match a calculation with all the electrons."}, "notes": ["Sites are numbered by element in the order of the structure's list, and are given only where an element's atoms differ by 0.05 e or more.", "A Bader charge is not an oxidation state: in a salt it's usually smaller, and in an alloy it also counts how the atoms share the space.", "Our own script averages the atoms' charges, and gives any maximum of the density on a bond between two like atoms of a non-metal or metalloid to those atoms.", "Electrons between the atoms, as in an electride, count as an atom's unless the density has a maximum there."], "values": {"mean_charges_e": {"Sc": 1.54, "Ni": -0.59, "Zn": 0.08}, "charges_of_unlike_sites_e": {"Ni1": -0.46, "Ni2": -0.7, "Ni3": -0.61, "Ni4": -0.57}, "mean_basin_volumes_Å3": {"Sc": 10.4, "Ni": 13.8, "Zn": 13.9}}, "structure": {"cell": {"a": 4.784, "c": 23.52}, "sites": [["Sc", "3a", 0, 0, 0], ["Sc", "3a", 0, 0, 0.1286], ["Sc", "3a", 0, 0, 0.5124], ["Ni", "3a", 0, 0, 0.3174], ["Ni", "3a", 0, 0, 0.8175], ["Ni", "9b", 0.1673, 0.8327, 0.4007], ["Ni", "9b", 0.1679, 0.8321, 0.9012], ["Zn", "3a", 0, 0, 0.6333]], "relaxed_in": "r²SCAN", "starting_structure": "a calculated one from the Alexandria database"}, "ground_state": {"method": "r²SCAN", "program": "our DFT code", "energy_above_hull_meV_per_atom": 0, "magnetic_order": "none"}, "run_times": {"this_property": ["Our DFT code, r²SCAN single point with Bader charges (12 atoms, 784 k-points): 91 s on 4 vCPUs (AMD EPYC)."]}}